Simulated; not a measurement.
{"formula": "Y4Al2O9", "space_group": "P2_1/c", "property": "effective masses", "method": {"name": "r²SCAN without spin–orbit coupling or phonons, as the bare bands' conductivity masses, averaged over each edge's carriers at 300 K", "program": "The DFT code and BoltzTraP2 26.3.1", "known_error": "We have no test on bands as narrow as its holes', whose masses depend strongly on the functional, and whose real carriers often hop as small polarons, while in our tests the electrons' masses of 12 semiconductors were 8% off HSE06's."}, "notes": ["A carrier's mass is the harmonic mean over directions.", "The distance to the next band is the least at one k-point, among the states within 0.1 eV of the edge.", "Coordinates of k are in the reciprocal axes of the conventional cell.", "The remaining notes are on the crystal's structure and ground state.", "The gap in r²SCAN is typically 20 to 30% too narrow, by our tests."], "values": {"electron_mass_mₑ": 0.51, "electron_masses_by_direction_mₑ": {"at 33° from the normal to the ab plane": 0.49, "along b": 0.51, "at 33° from a": 0.54}, "electron_density_of_states_mass_mₑ": 0.5, "effective_density_of_conduction_states_at_300_K_per_cm3": 8.9e+18, "conduction_bottom_at": "Γ", "distance_to_the_next_conduction_band_eV": 0.71, "hole_mass_mₑ": 9.3, "hole_masses_by_direction_mₑ": {"at 4° from a": 4.9, "at 4° from the normal to the ab plane": 13, "along b": 22}, "hole_density_of_states_mass_mₑ": 13, "effective_density_of_valence_states_at_300_K_per_cm3": 1.2e+21, "valence_top_at": "near k = (0.37, 0.03, −0.54)", "distance_to_the_next_valence_band_eV": 0.0}, "structure": {"cell": {"a": 7.347, "b": 10.415, "c": 11.135, "beta": 108.35}, "sites": [["Y", "4e", 0.0852, 0.117, 0.4117], ["Y", "4e", 0.2321, 0.6118, 0.7131], ["Y", "4e", 0.2764, 0.0941, 0.8051], ["Y", "4e", 0.4092, 0.6326, 0.0587], ["Al", "4e", 0.0883, 0.6801, 0.3842], ["Al", "4e", 0.4551, 0.1748, 0.1243], ["O", "4e", 0.0258, 0.5244, 0.3293], ["O", "4e", 0.0332, 0.2286, 0.7477], ["O", "4e", 0.1134, 0.7366, 0.5366], ["O", "4e", 0.1891, 0.0033, 0.6064], ["O", "4e", 0.3185, 0.7228, 0.3824], ["O", "4e", 0.3218, 0.2366, 0.9779], ["O", "4e", 0.3334, 0.0002, 0.3911], ["O", "4e", 0.4329, 0.0104, 0.1414], ["O", "4e", 0.4759, 0.2418, 0.7659]], "relaxed_in": "r²SCAN", "starting_structure": "a calculated one from the Materials Project"}, "ground_state": {"method": "r²SCAN", "program": "dft", "energy_above_hull_meV_per_atom": 22, "magnetic_order": "none"}, "notes_on_the_results": {"notes": ["The interpolation failed our checks on a uniform k-mesh of 72 points, so these masses are from one of 192, with any finer points near the band edges."]}, "run_times": {"this_property": ["r²SCAN single point with band energies, 15 runs (60 atoms, 12 k-points): from 12 s (bands at 1 k-point) to 3.4 min (bands at 320 k-points) on 16 vCPUs (AMD EPYC), summing to 24 min.", "BoltzTraP2, band interpolation and Boltzmann transport (60 atoms, 19 bands, 415 irreducible k-points): 5 s on 4 vCPUs (AMD EPYC).", "BoltzTraP2, band interpolation and Boltzmann transport (60 atoms, 19 bands, 1,226 irreducible k-points): 46 s on 32 vCPUs (AMD EPYC).", "Together these used 6.9 vCPU-hours."]}}